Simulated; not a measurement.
{"formula": "Bi2O3", "space_group": "P2_1/c", "property": "the elastic constants, and the bulk, shear and Young's moduli, in HSE06+D3", "method": {"name": "small strains in HSE06, starting from the crystal as relaxed in HSE06+D3", "program": "dft", "run_in": "HSE06+D3", "as_run": ["The DFT code strained the relaxed crystal in HSE06+D3. Its stresses are corrected for a coarse k-mesh by runs of r²SCAN+rVV10."], "by_quantity": ["bulk modulus: HSE06+D3, Hill's mean"], "in_general": "The crystal is relaxed in HSE06, with D3 dispersion if its ground state is in HSE06+D3 or has layers, chains or molecules, and strained slightly along each independent direction, in its magnetic order. Each cell's atoms are relaxed on a coarse k-mesh, and r²SCAN's change of stress on a fine one corrects for that, except in magnetic, correlated or nearly gapless insulators. The moduli are Hill's means at 0 K. The DFT code relaxes the crystal and each strained cell's atoms, and gives the stresses. Our own scripts combine them and fit the constants."}, "notes": ["The DFT code strained the relaxed crystal in HSE06+D3. Its stresses are corrected for a coarse k-mesh by runs of r²SCAN+rVV10."], "values": {"bulk_modulus_in_HSE06+D3_in_GPa": 68, "shear_modulus_in_HSE06+D3_in_GPa": 36, "Young's_modulus_in_HSE06+D3_in_GPa": 91}, "structure": {"cell": {"a": 5.799, "b": 8.032, "c": 7.406, "beta": 112.74}, "sites": [["Bi", "4e", 0.0222, 0.1858, 0.3633], ["Bi", "4e", 0.4588, 0.5442, 0.7236], ["O", "4e", 0.2315, 0.5297, 0.9898], ["O", "4e", 0.2646, 0.5484, 0.3737], ["O", "4e", 0.2767, 0.1987, 0.2081]], "relaxed_in": "HSE06+D3", "starting_structure": "a measured one from the Crystallography Open Database"}, "notes_on_the_results": {"notes": ["Elastic constants in GPa (atoms relaxed under strains of about 1%, x along a and y in the plane of a and b): C₁₁ = 128, C₁₂ = 61.6, C₁₃ = 56.8, C₂₂ = 81.0, C₂₃ = 27.3, C₃₃ = 154, C₄₄ = 29.3, C₅₅ = 40.0, C₆₆ = 53.5, C₁₅ = 13.3, C₂₅ = 4.2, C₃₅ = 12.1, C₄₆ = 9.6.", "A polycrystal, by Hill's mean: bulk modulus 68.0 GPa, shear modulus 35.7 GPa, Young's modulus 91.2 GPa, Poisson's ratio 0.28.", "Held at HSE06+D3's lattice and not its own, and with its atoms relaxed, r²SCAN+rVV10 gives a bulk modulus of 79.7 GPa and a shear modulus of 35.2 GPa."]}, "run_times": {"this_calculation": ["r²SCAN+rVV10 relaxation in a fixed cell for the elastic constants, 9 runs (20 atoms, 60 k-points): from 44 s to 90 s (both of those: 7 steps) on 16 vCPUs, summing to 9.0 min.", "HSE06+D3 relaxation in a fixed cell for the elastic constants, 8 runs (20 atoms, 24 k-points): from 4.0 min to 10 min (both of those: 6 steps) on 16 vCPUs, summing to 57 min.", "r²SCAN+rVV10 single point for the elastic constants, 8 runs (20 atoms, 24 k-points): 13 to 32 s each on 4 vCPUs, summing to 2.9 min.", "r²SCAN+rVV10 single point for the elastic constants, 8 runs (20 atoms, 60 k-points): 5 to 13 s each on 16 vCPUs (AMD EPYC), summing to 68 s.", "Together these used 18 vCPU-hours."]}}